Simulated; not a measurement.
{"formula": "Cu3In2GaSe6", "space_group": "C2", "property": "point defect", "of": {"defect": "Ni on Cu's site", "site": ["Cu", "4c", 0.1661, 0.502, 0.3288]}, "method": {"name": "r²SCAN supercell at one k-point, searched from several starting structures in PBEsol, corrected for its size, and set against HSE06's band edges", "program": "VASP 6.6.1, with our DFT code for the band edges and the permittivity, and pydefect 0.10.1 for the correction", "known_error": "Twenty-nine levels of Ti to Cu, nearly all in tetrahedral semiconductors, were 0.2 eV from measured ones on average, but both in gaps of over 3.5 eV were 0.8 too high; formation energies were 0.5 eV off for Schottky and Frenkel pairs, nearly all in halides, and a like calculation of neutral oxygen vacancies was 0.8 eV off."}, "notes": ["Where Ni has a partly filled d or f shell, its levels are less sure, since r²SCAN misplaces such a shell.", "Only the nearest neighbours are listed, so longer bonds may be left out.", "The remaining notes are on the crystal's structure and ground state.", "r²SCAN puts Cu's and Ag's filled d levels too high, so such a compound's gap is typically 0.6 to 1.1 eV too narrow, and can close."], "caution": "Some of these results are doubtful; see the notes after them.", "structure": {"cell": {"a": 8.107, "b": 11.491, "c": 12.828, "beta": 108.41}, "sites": [["Cu", "2a", 0, 0, 0], ["Cu", "2b", 0, 0.2508, 0.5], ["Cu", "4c", 0.1661, 0.502, 0.3288], ["Cu", "4c", 0.1717, 0.7517, 0.8412], ["In", "2a", 0, 0.501, 0], ["In", "2b", 0, 0.7516, 0.5], ["In", "4c", 0.1656, 1.0014, 0.3295], ["Ga", "4c", 0.1659, 0.2509, 0.8318], ["Se", "4c", 0.0745, 0.6287, 0.6802], ["Se", "4c", 0.0765, 0.8686, 0.1552], ["Se", "4c", 0.089, 0.3692, 0.1752], ["Se", "4c", 0.0968, 0.1321, 0.6652], ["Se", "4c", 0.2306, 0.3798, 0.4897], ["Se", "4c", 0.2326, 0.1303, -0.0034]], "relaxed_in": "r²SCAN", "starting_structure": "a calculated one from the Materials Project"}, "values": {"host_band_gap_eV": 0.95, "stable_charges": [1, 0], "transition_levels": [{"charges": "+1/0", "above_valence_band_eV": 0.66, "below_conduction_band_eV": 0.29}], "formation_energy_with_fermi_level_at_valence_band_top_eV": {"+1": -0.2, "0": 0.46, "-1": 1.9}, "formation_energy_with_fermi_level_in_mid_gap_eV": 0.28, "growth_for_these_energies": {"favours_the_defect": "most", "chemical_potentials_from_elements_at_0_K_eV": {"Ni": -0.16, "Cu": -0.21}, "in_equilibrium_with": ["solid CuGaSe₂ from the Materials Project", "solid Ni₅GaSe₂ (structure by analogy)", "solid NiGa₂Se₄ from our own calculations"]}, "unpaired_electrons": {"+1": 2, "0": 1}, "capture_of_a_carrier": {"charge_before": 0, "captures": "hole", "zero_phonon_line_eV": 0.66, "relaxation_energy_eV": 0.08, "mean_phonon_energy_meV": null, "huang_rhys_factor": null, "classical_barrier_to_nonradiative_capture_eV": null, "emission_peak_if_radiative_eV": 0.58, "emission_width_at_300_K_eV": 0.15}}, "ground_state": {"method": "r²SCAN", "program": "our DFT code", "energy_above_hull_meV_per_atom": 4, "magnetic_order": "none"}, "notes_on_the_results": {"notes": ["Charges from +3 to −1 were calculated, in a supercell of 72 atoms whose images lie 11.5 Å apart. There, at one mean-value k-point, away from Γ, VASP relaxed 24 defect structures with PBEsol, and then, with r²SCAN, the best at each charge that the defect held. A relaxation stops, often at its first step in the second functional, once it is predicted to gain under 4 meV more in the first or 8 meV in the second, and that gain is counted. One that runs out of steps may have up to 50 meV left. The size correction (after Kumagai and Oba) uses a static permittivity of 11.7 to 12.3 by axis, from our DFT code's perturbation theory with r²SCAN. That functional gives this crystal a direct gap of only 0.20 eV, so the permittivity is a rough one, from a coarse k-mesh that avoids the points of high symmetry. Of three sites it is on the one that is lowest at a charge of +1, by 0.02 and 0.04 eV in PBEsol. Its other charges were started only there, and on another site its levels may differ. Of the four sites that Cu has, only three were calculated.", "Aligned by the mean electrostatic potential, HSE06's valence-band top lies 0.58 eV below r²SCAN's, and its conduction-band bottom 0.17 eV above r²SCAN's, whose gap is 0.20 eV with the supercell's settings. Unless it is said below, a deep level stays put while those edges move, so its depth changes by that edge's shift.", "No negative state was found to be stable in the gap (though the crossing (0/−1) lies only 0.49 eV inside the conduction band).", "At a charge of +1, with two unpaired electrons and 67% of the atoms' spin on one Ni, it has 4 Se at 2.40 Å, where Cu had 4 Se at 2.41 Å. At a charge of 0, with one unpaired electron and 85% of the atoms' spin on one Ni, it has 4 Se at 2.38 Å, where Cu had 4 Se at 2.41 Å.", "These energies put the crystal 4 meV per atom above its competing phases of other formulas, which is within the functional's error, so it is taken as level with them, which narrows the chemical potentials' range or fixes them.", "At a charge of 0 the defect can capture a hole from the valence-band top, which frees 0.66 eV. The atoms then move, by 1.7 amu^½ Å in mass-weighted distance, and give 0.08 eV to phonons, so the emission peaks at 0.58 eV. Of that relaxation, 0.03 eV is the correction for the cell's size, mostly for the ions' polarisation beyond it. The motion and its forces are only those within the cell. They relax too little within the cell for the phonons' energy to be told from noise, but by a classical estimate the band is 0.15 eV wide at half its height at 300 K. As it came, that energy is 18 meV, for a Huang–Rhys factor of 4.2, which is only for information. The two states' parabolas cross 1.1 eV up, which is the classical barrier to capture without light. Any error in HSE06's gap passes into these energies. This isn't the light of a transition within Ni's own d or f shells, which wasn't calculated. With so little relaxation the barrier can't be told from noise either. In our tests in GaN, this method's emission peaks were 0.15 to 0.9 eV too low.", "With the Fermi level at the valence-band top, the formation energy is 2.39 eV at a charge of +3. By these runs that charge is never stable, and in a larger cell the defect may not keep it.", "With the Fermi level less than 0.20 eV above the valence-band top its energy is below zero, so it would form until it had pushed the Fermi level back."]}, "run_times": {"this_property": ["Our DFT code, r²SCAN single point (24 atoms, 18 k-points): 31 s on 4 vCPUs (AMD EPYC).", "Our DFT code, HSE06 single point, 2 runs (24 atoms, 30 k-points): 5.0 to 5.2 min each on 32 vCPUs (AMD EPYC).", "Our DFT code, HSE06 single point with band energies (24 atoms, 30 k-points, bands at 5 k-points): 8.4 min on 32 vCPUs (AMD EPYC).", "Our DFT code, r²SCAN single point with band energies (24 atoms, 45 k-points, bands at 4 k-points): 22 s on 16 vCPUs (AMD EPYC).", "Our DFT code, r²SCAN DFPT permittivity and Born charges with their ground state (24 atoms, 18 k-points): 20 min on 16 vCPUs (AMD EPYC).", "Our DFT code, r²SCAN DFPT Γ-point phonons with their ground state (24 atoms, 18 k-points): 3.8 min on 16 vCPUs (AMD EPYC).", "pydefect, finite-size charge corrections, 29 runs: 2 to 4 s each on 4 vCPUs (AMD EPYC), summing to 93 s.", "Its runs, timed or not, include those on the perfect crystal, and any on an element, but not those behind its hull of competing phases."]}}